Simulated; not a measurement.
{"material": "Pd on BeTe(001)", "family": "semiconductors under one contact", "design": {"semiconductor": "BeTe", "face": "(001)", "contact": "Pd"}, "name": "Pd on BeTe(001)", "semiconductor": "BeTe", "semiconductor_face": "(001)", "contact": "Pd", "contact_structure": "fcc", "contact_space_group": "Fm-3m", "spin": "none, so any magnetic order is left out", "terminating_element": null, "segregated_element": null, "method": "Periodic cells of alternating semiconductor and contact, each with two interfaces and its own orientation of the contact, which takes the strain. The learned potential PET-MAD chose each cell's endings and arrangement. Our DFT code then relaxed all but the semiconductor's middle in r²SCAN (PAW, 480 eV). A barrier joins r²SCAN's Fermi level to the bulk's HSE06 band edges through the electrostatic potential in that middle, with spin–orbit coupling in the valence edge. It and the interface energy are means of the cell's two interfaces. The interface energy is against the bulk semiconductor and the strained contact, whose strain energy is the learned potential's, at the chemical potentials given, which are in the middle of any range that is left free, and against the pure element for any added atoms. That with no reservoir has each cell at the potentials that favour it least, of those that the two crystals allow. A relaxation has settled once its forces are under 0.12 eV/Å and the next step promises under 0.03 eV, or once they are under 0.35 eV/Å and two steps have gained under 0.03 eV.", "check_against_measurements": {"summary": "The calculated electron barriers were compared with 84 published values, for cleanly laid metals and a few silicides on 16 semiconductors, and their difference between two semiconductors under one contact was 0.42 eV off (root mean square), or 0.38 eV without two partly finished cases. Diamond, SiC, GaN and ZnO were then set aside, as their barriers had been 0.6 to 1.2 eV off in separate checks of changing the contact, and on the other eleven it was 0.30 eV off, against 0.58 eV for predicting none, with barriers that were 0.16 eV too low on average, and nearly 0.4 eV on ZnS, ZnTe and CdTe. The difference between two contacts on one III–V crystal was worse than predicting none, and so was that between two nitrides or other such compounds on Si or Ge. On Ge, counting a later comparison, six of the seven contacts that were calculated under 0.35 eV measure 0.49 to 0.60. The ordered alloys, InAs, GaSb, AlSb, AlP, BP, BAs, BeTe, CdSe, the polar faces of CdS, compound contacts on any of these but Si and Ge, hole barriers, interface energies and the effect of changing the face are unchecked.", "properties": {"electron barrier": {"bar": "missed, with an error in a change of 0.42 eV, against a bar of 0.40 and 1.50 for predicting no change, once two partly finished cases are counted", "least_change_taken_as_resolved": "0.45 eV"}}, "failed": {"a barrier's change between two contacts on one III–V crystal": "an error in a change of 0.22 eV, against a bar of 0.40 and 0.17 for predicting no change", "a barrier's change between two nitrides or other such compounds on Si or Ge": "an error in a change of 0.36 eV, against a bar of 0.40 and 0.26 for predicting no change"}}, "notes": ["every interface is clean and at 0 K; the search lets the outer 3 to 4 Å of each crystal mix, which for a reactive metal can take up most or all of the contact, as that may be only 11 Å thick", "the search is short and can miss the lowest arrangement, and the barriers have no image lowering or band bending", "the k-mesh is shifted to leave out the zone's centre, so states at a band's very edge aren't sampled; a negative barrier means that the Fermi level lies in the band, and its size is rough", "VASP supplied the band edges' small steps from the k-mesh to the true extrema, and the spin–orbit shift"], "caution": "Some of these results are doubtful; see the notes after them.", "electron_barrier_eV": 1.95, "hole_barrier_eV": 0.46, "hse06_band_gap_eV": 2.41, "interface_energy_J_per_m2": -0.5, "interface_energy_with_no_reservoir_J_per_m2": -0.2, "values_are": "means over the cells", "cells_without_a_result": 0, "barrier_standard_error_eV": 0.24, "barrier_standard_error_is": "from the difference between a cell's two interfaces", "chemical_potentials_against_the_elements_eV": {"Be": -0.47, "Te": -0.47, "Pd": 0.0}, "cells": [{"contact_face": "(100)", "contact_strains_percent": [2.4, 2.4], "area_angstrom2": 80.1, "formula": "Be52Pd72Te45", "electron_barrier_eV": 2.13, "hole_barrier_eV": 0.28, "interface_energy_J_per_m2": -0.6, "rough_electron_barriers_at_the_semiconductors_upper_and_lower_faces_from_the_field_in_its_middle_eV": [2.26, 2.01], "k_mesh": [4, 4, 1], "largest_force_eV_per_angstrom": 0.107, "relaxation_settled": true, "thickest_mixed_layer_angstrom": 5.6, "contact_atoms": 72, "contact_atoms_over_3.6_angstrom_from_the_semiconductors": 14, "structure_from_the_learned_potential": {"lattice_angstrom": [[4.002, 8.005, 0.0], [-8.005, 4.002, 0.0], [3.955, -0.655, 39.335]], "species": ["Pd", "Pd", "Pd", "Pd", "Pd", "Pd", "Pd", "Pd", "Pd", "Pd", "Be", "Be", "Be", "Be", "Be", "Te", "Be", "Pd", "Pd", "Pd", "Pd", "Pd", "Pd", "Pd", "Pd", "Te", "Be", "Pd", "Be", "Pd", "Te", "Te", "Pd", "Te", "Pd", "Be", "Be", "Te", "Te", "Te", "Te", "Te", "Be", "Be", "Be", "Be", "Be", "Te", "Te", "Te", "Te", "Te", "Be", "Be", "Be", "Be", "Be", "Te", "Te", "Te", "Te", "Te", "Be", "Be", "Be", "Be", "Be", "Te", "Te", "Te", "Te", "Te", "Be", "Be", "Be", "Be", "Be", "Te", "Te", "Te", "Te", "Te", "Be", "Be", "Be", "Be", "Be", "Te", "Te", "Te", "Te", "Te", "Be", "Be", "Be", "Be", "Be", "Te", "Te", "Te", "Te", "Te", "Be", "Be", "Pd", "Te", "Pd", "Te", "Te", "Te", "Te", "Pd", "Pd", "Pd", "Pd", "Pd", "Pd", "Pd", "Pd", "Be", "Be", "Be", "Pd", "Be", "Be", "Be", "Be", "Be", "Be", "Pd", "Pd", "Pd", "Pd", "Pd", "Pd", "Pd", "Pd", "Pd", "Be", "Pd", "Pd", "Pd", "Pd", "Pd", "Pd", "Pd", "Pd", "Pd", "Pd", "Pd", "Pd", "Pd", "Pd", "Pd", "Pd", "Pd", "Pd", "Pd", "Pd", "Pd", "Pd", "Pd", "Pd", "Pd", "Pd", "Pd", "Pd", "Pd", "Pd"], "cartesian_positions_angstrom": [[1.239, 7.283, -16.039], [-1.136, 10.572, -15.987], [-1.947, 4.976, -15.972], [-4.31, 8.12, -15.876], [-3.88, 10.849, -15.873], [-1.583, 7.799, -15.913], [0.802, 4.505, -15.882], [-4.694, 5.245, -15.852], [0.446, 1.593, -15.799], [-2.284, 2.263, -15.815], [0.106, 9.004, -14.948], [2.708, 8.45, -14.884], [-0.366, 6.266, -14.795], [2.43, 5.853, -14.661], [-6.087, 3.696, -14.297], [-5.942, 6.854, -14.262], [-1.386, 4.272, -13.977], [-3.642, 3.721, -13.748], [-2.432, 6.46, -13.69], [-1.546, 9.434, -13.46], [0.995, 7.664, -13.294], [-4.115, 11.364, -13.229], [-1.009, 2.063, -13.213], [-4.244, 8.59, -13.172], [0.716, 4.847, -13.15], [-3.338, 1.935, -11.869], [0.482, 0.996, -11.843], [-5.722, 3.681, -11.738], [0.354, 3.171, -11.529], [-1.616, 4.239, -11.528], [-3.958, 5.856, -11.594], [0.168, 6.318, -11.085], [-1.953, 8.078, -11.053], [-3.787, 9.985, -11.031], [-6.24, 5.973, -10.245], [-2.116, 6.01, -9.769], [2.091, 6.101, -9.517], [-1.99, 3.943, -8.582], [1.955, 3.97, -8.494], [2.063, 8.196, -8.498], [-6.012, 3.901, -8.519], [-1.992, 8.027, -8.382], [-4.013, 3.991, -7.163], [-0.048, 4.018, -7.095], [0.104, 8.007, -7.079], [-7.978, 4.014, -7.093], [-4.043, 7.984, -7.06], [0.008, 10.016, -5.659], [-4.004, 5.978, -5.67], [-4.013, 10.003, -5.655], [0.006, 2.016, -5.654], [0.002, 6.004, -5.658], [2.001, 6.004, -4.245], [-2.001, 2.001, -4.245], [-2.001, 6.004, -4.245], [-2.001, 10.006, -4.245], [-6.004, 6.004, -4.245], [2.001, 8.005, -2.83], [-2.001, 4.002, -2.83], [-2.001, 8.005, -2.83], [-6.004, 4.002, -2.83], [-6.004, 8.005, -2.83], [-4.002, 8.005, -1.415], [0.0, 0.0, -1.415], [0.0, 4.002, -1.415], [0.0, 8.005, -1.415], [-4.002, 4.002, -1.415], [-4.002, 10.006, 0.0], [0.0, 2.001, 0.0], [0.0, 6.004, 0.0], [0.0, 10.006, 0.0], [-4.002, 6.004, 0.0], [-2.001, 6.004, 1.415], [-2.001, 10.006, 1.415], [-6.004, 6.004, 1.415], [2.001, 6.004, 1.415], [-2.001, 2.001, 1.415], [-2.001, 8.005, 2.83], [-6.004, 4.002, 2.83], [-6.004, 8.005, 2.83], [2.001, 8.005, 2.83], [-2.001, 4.002, 2.83], [0.0, 4.002, 4.245], [0.0, 8.005, 4.245], [-4.002, 4.002, 4.245], [-4.002, 8.005, 4.245], [4.002, 8.005, 4.245], [0.004, 6.016, 5.656], [-0.016, 9.998, 5.661], [-4.008, 6.008, 5.654], [-4.006, 10.009, 5.666], [0.006, 1.984, 5.641], [-1.996, 1.947, 7.088], [-2.012, 6.054, 7.108], [-6.011, 5.94, 7.1], [2.009, 6.071, 7.119], [-2.024, 10.006, 7.134], [-1.853, 3.991, 8.338], [1.932, 3.994, 8.466], [-1.957, 8.0, 8.555], [-5.86, 4.008, 8.547], [1.905, 8.019, 8.57], [0.021, 0.106, 9.603], [-3.994, 7.882, 9.776], [-2.053, 3.875, 10.931], [-3.922, 10.03, 11.224], [1.932, 4.07, 11.218], [-4.032, 2.007, 11.243], [-3.849, 5.852, 11.311], [-0.048, 2.07, 11.312], [-0.098, 5.952, 11.401], [2.054, 6.717, 12.78], [-5.896, 5.55, 12.867], [-3.227, 7.948, 12.977], [-1.898, 10.573, 12.999], [-0.357, 8.118, 13.072], [-2.103, 2.024, 13.053], [-1.914, 5.345, 13.305], [-0.02, 0.263, 13.875], [-4.1, 9.821, 14.085], [0.36, 6.049, 14.144], [0.13, 2.74, 14.124], [1.981, 4.204, 14.147], [-4.418, 6.463, 14.282], [1.493, 8.374, 14.518], [-5.27, 4.061, 14.575], [-1.788, 8.956, 14.717], [-2.242, 3.541, 14.722], [-2.028, 6.529, 15.157], [-3.984, 2.253, 15.404], [-0.467, 4.608, 15.621], [2.418, 6.67, 15.652], [-6.351, 5.767, 15.645], [-3.6, 8.054, 15.731], [-2.782, 10.755, 15.74], [-3.584, 5.033, 15.746], [-1.178, 1.831, 15.759], [-0.23, 7.519, 15.816], [1.976, 4.267, 16.477], [-5.182, 3.89, 17.622], [-1.605, 9.114, 17.594], [-1.988, 6.309, 17.583], [-2.365, 3.459, 17.606], [0.025, 0.269, 17.686], [-4.407, 9.512, 17.818], [-4.812, 6.686, 17.732], [1.259, 8.689, 17.684], [0.832, 5.858, 17.747], [0.419, 3.064, 17.726], [-2.74, 10.691, 19.616], [-3.155, 7.862, 19.58], [-3.565, 5.063, 19.544], [-3.996, 2.296, 19.544], [2.411, 7.124, 19.616], [1.995, 4.26, 19.621], [-6.374, 5.442, 19.597], [-0.419, 7.508, 19.535], [-0.831, 4.696, 19.552], [-1.199, 1.891, 19.585], [-4.413, 9.466, 21.443], [-4.768, 6.651, 21.466], [-5.146, 3.897, 21.523], [-1.563, 9.044, 21.474], [0.766, 5.903, 21.447], [0.411, 3.096, 21.458], [0.028, 0.314, 21.483], [-1.995, 6.248, 21.502], [-2.394, 3.49, 21.465], [1.185, 8.692, 21.457]]}, "structure_relaxed_in_r2scan": {"lattice_angstrom": [[4.002, 8.005, 0.0], [-8.005, 4.002, 0.0], [3.964, -0.642, 39.299]], "species": ["Pd", "Pd", "Pd", "Pd", "Pd", "Pd", "Pd", "Pd", "Pd", "Pd", "Be", "Be", "Be", "Be", "Be", "Te", "Be", "Pd", "Pd", "Pd", "Pd", "Pd", "Pd", "Pd", "Pd", "Te", "Be", "Pd", "Be", "Pd", "Te", "Te", "Pd", "Te", "Pd", "Be", "Be", "Te", "Te", "Te", "Te", "Te", "Be", "Be", "Be", "Be", "Be", "Te", "Te", "Te", "Te", "Te", "Be", "Be", "Be", "Be", "Be", "Te", "Te", "Te", "Te", "Te", "Be", "Be", "Be", "Be", "Be", "Te", "Te", "Te", "Te", "Te", "Be", "Be", "Be", "Be", "Be", "Te", "Te", "Te", "Te", "Te", "Be", "Be", "Be", "Be", "Be", "Te", "Te", "Te", "Te", "Te", "Be", "Be", "Be", "Be", "Be", "Te", "Te", "Te", "Te", "Te", "Be", "Be", "Pd", "Te", "Pd", "Te", "Te", "Te", "Te", "Pd", "Pd", "Pd", "Pd", "Pd", "Pd", "Pd", "Pd", "Be", "Be", "Be", "Pd", "Be", "Be", "Be", "Be", "Be", "Be", "Pd", "Pd", "Pd", "Pd", "Pd", "Pd", "Pd", "Pd", "Pd", "Be", "Pd", "Pd", "Pd", "Pd", "Pd", "Pd", "Pd", "Pd", "Pd", "Pd", "Pd", "Pd", "Pd", "Pd", "Pd", "Pd", "Pd", "Pd", "Pd", "Pd", "Pd", "Pd", "Pd", "Pd", "Pd", "Pd", "Pd", "Pd", "Pd", "Pd"], "cartesian_positions_angstrom": [[1.223, 7.275, -16.035], [-1.133, 10.543, -15.926], [-1.974, 4.999, -15.928], [-4.338, 8.111, -15.919], [-3.894, 10.818, -15.849], [-1.607, 7.801, -15.859], [0.778, 4.494, -15.865], [-4.717, 5.225, -15.834], [0.451, 1.55, -15.709], [-2.289, 2.288, -15.76], [0.105, 8.979, -14.931], [2.674, 8.444, -14.859], [-0.37, 6.254, -14.771], [2.391, 5.889, -14.641], [-6.096, 3.751, -14.363], [-5.908, 6.865, -14.256], [-1.391, 4.272, -13.953], [-3.66, 3.738, -13.7], [-2.409, 6.477, -13.602], [-1.523, 9.488, -13.383], [1.017, 7.655, -13.286], [-4.038, 11.431, -13.22], [-0.986, 2.08, -13.166], [-4.207, 8.661, -13.273], [0.711, 4.832, -13.135], [-3.337, 1.924, -11.823], [0.514, 1.042, -11.817], [-5.78, 3.665, -11.457], [0.328, 3.196, -11.453], [-1.629, 4.234, -11.483], [-3.969, 5.806, -11.56], [0.14, 6.312, -11.081], [-2.003, 7.99, -11.061], [-3.809, 9.921, -11.058], [-6.272, 6.022, -10.192], [-2.201, 5.981, -9.713], [2.078, 6.11, -9.564], [-1.97, 3.905, -8.58], [1.948, 4.013, -8.477], [2.07, 8.187, -8.5], [-5.978, 3.882, -8.535], [-2.007, 8.023, -8.398], [-3.98, 3.994, -7.17], [-0.041, 4.023, -7.075], [0.109, 8.004, -7.087], [-7.988, 4.009, -7.106], [-4.042, 7.985, -7.057], [0.005, 10.015, -5.679], [-3.999, 5.976, -5.683], [-4.006, 10.01, -5.664], [0.013, 2.007, -5.666], [-0.004, 6.011, -5.658], [2.001, 6.004, -4.245], [-2.001, 2.001, -4.245], [-2.001, 6.004, -4.245], [-2.001, 10.006, -4.245], [-6.004, 6.004, -4.245], [2.001, 8.005, -2.83], [-2.001, 4.002, -2.83], [-2.001, 8.005, -2.83], [-6.004, 4.002, -2.83], [-6.004, 8.005, -2.83], [-4.002, 8.005, -1.415], [0.0, 0.0, -1.415], [0.0, 4.002, -1.415], [0.0, 8.005, -1.415], [-4.002, 4.002, -1.415], [-4.002, 10.006, 0.0], [0.0, 2.001, 0.0], [0.0, 6.004, 0.0], [0.0, 10.006, 0.0], [-4.002, 6.004, 0.0], [-2.001, 6.004, 1.415], [-2.001, 10.006, 1.415], [-6.004, 6.004, 1.415], [2.001, 6.004, 1.415], [-2.001, 2.001, 1.415], [-2.001, 8.005, 2.83], [-6.004, 4.002, 2.83], [-6.004, 8.005, 2.83], [2.001, 8.005, 2.83], [-2.001, 4.002, 2.83], [0.0, 4.002, 4.245], [0.0, 8.005, 4.245], [-4.002, 4.002, 4.245], [-4.002, 8.005, 4.245], [4.002, 8.005, 4.245], [0.022, 6.018, 5.659], [-0.015, 10.0, 5.661], [-4.011, 6.008, 5.659], [-4.007, 10.007, 5.665], [0.014, 1.988, 5.642], [-1.997, 1.928, 7.063], [-2.005, 6.058, 7.077], [-6.01, 5.944, 7.091], [2.017, 6.069, 7.115], [-2.023, 10.012, 7.113], [-1.778, 3.988, 8.291], [1.94, 3.994, 8.468], [-1.958, 8.008, 8.517], [-5.894, 4.008, 8.524], [1.927, 8.019, 8.554], [0.021, 0.092, 9.663], [-3.971, 7.873, 9.778], [-2.037, 3.876, 10.878], [-3.913, 10.004, 11.227], [1.929, 4.096, 11.201], [-4.016, 2.019, 11.201], [-3.838, 5.821, 11.248], [-0.046, 2.107, 11.34], [-0.091, 5.942, 11.372], [2.046, 6.68, 12.795], [-5.858, 5.591, 12.875], [-3.281, 7.878, 13.015], [-1.884, 10.55, 13.022], [-0.377, 8.125, 13.056], [-2.13, 2.034, 13.061], [-1.898, 5.317, 13.279], [-0.012, 0.266, 13.791], [-4.091, 9.816, 14.081], [0.324, 6.032, 14.119], [0.124, 2.735, 14.12], [1.966, 4.218, 14.204], [-4.468, 6.471, 14.368], [1.482, 8.353, 14.505], [-5.26, 4.07, 14.581], [-1.802, 8.961, 14.74], [-2.221, 3.522, 14.752], [-2.075, 6.606, 15.047], [-3.986, 2.237, 15.394], [-0.494, 4.628, 15.633], [2.434, 6.687, 15.656], [-6.372, 5.743, 15.645], [-3.609, 8.077, 15.764], [-2.8, 10.776, 15.729], [-3.554, 5.03, 15.748], [-1.17, 1.785, 15.74], [-0.238, 7.498, 15.802], [1.974, 4.275, 16.52], [-5.17, 3.884, 17.602], [-1.599, 9.128, 17.586], [-1.989, 6.316, 17.57], [-2.367, 3.437, 17.596], [0.03, 0.272, 17.695], [-4.417, 9.517, 17.835], [-4.83, 6.675, 17.724], [1.25, 8.68, 17.678], [0.828, 5.862, 17.748], [0.411, 3.064, 17.718], [-2.734, 10.69, 19.616], [-3.165, 7.856, 19.569], [-3.567, 5.057, 19.53], [-3.997, 2.297, 19.543], [2.415, 7.138, 19.62], [1.985, 4.25, 19.608], [-6.367, 5.429, 19.594], [-0.426, 7.504, 19.528], [-0.843, 4.69, 19.543], [-1.19, 1.894, 19.588], [-4.429, 9.462, 21.434], [-4.773, 6.645, 21.462], [-5.13, 3.915, 21.548], [-1.579, 9.044, 21.45], [0.762, 5.909, 21.426], [0.413, 3.1, 21.462], [0.039, 0.323, 21.488], [-2.023, 6.224, 21.498], [-2.392, 3.47, 21.464], [1.191, 8.692, 21.453]]}}, {"contact_face": "(100)", "contact_strains_percent": [2.4, 2.4], "area_angstrom2": 64.1, "formula": "Be38Pd56Te33", "electron_barrier_eV": 1.95, "hole_barrier_eV": 0.45, "interface_energy_J_per_m2": -0.53, "rough_electron_barriers_at_the_semiconductors_upper_and_lower_faces_from_the_field_in_its_middle_eV": [1.45, 2.46], "depth_of_the_deepest_atom_whose_bonding_differs_from_the_bulks_angstrom": 5.7, "k_mesh": [4, 4, 1], "largest_force_eV_per_angstrom": 0.049, "relaxation_settled": true, "thickest_mixed_layer_angstrom": 5.9, "contact_atoms": 56, "contact_atoms_over_3.6_angstrom_from_the_semiconductors": 10, "structure_from_the_learned_potential": {"lattice_angstrom": [[8.005, 0.0, 0.0], [0.0, 8.005, 0.0], [-3.822, 0.371, 36.811]], "species": ["Pd", "Pd", "Pd", "Pd", "Pd", "Pd", "Pd", "Pd", "Be", "Be", "Be", "Be", "Be", "Be", "Pd", "Pd", "Be", "Pd", "Pd", "Pd", "Pd", "Pd", "Pd", "Te", "Te", "Te", "Te", "Be", "Be", "Te", "Te", "Te", "Te", "Be", "Be", "Be", "Be", "Te", "Te", "Te", "Te", "Be", "Be", "Be", "Be", "Te", "Te", "Te", "Te", "Be", "Be", "Be", "Be", "Te", "Te", "Te", "Te", "Be", "Be", "Be", "Be", "Te", "Te", "Te", "Te", "Be", "Be", "Be", "Be", "Te", "Te", "Te", "Te", "Be", "Be", "Be", "Be", "Pd", "Te", "Te", "Te", "Te", "Pd", "Pd", "Pd", "Pd", "Pd", "Pd", "Pd", "Te", "Be", "Be", "Pd", "Be", "Be", "Pd", "Pd", "Pd", "Pd", "Pd", "Pd", "Pd", "Be", "Pd", "Pd", "Pd", "Pd", "Pd", "Pd", "Pd", "Pd", "Pd", "Pd", "Pd", "Pd", "Pd", "Pd", "Pd", "Pd", "Pd", "Pd", "Pd", "Pd", "Pd", "Pd", "Pd", "Pd"], "cartesian_positions_angstrom": [[6.295, 1.957, -15.913], [4.272, -0.02, -15.865], [2.262, 5.945, -15.811], [4.228, 3.99, -15.833], [0.264, 0.033, -15.81], [6.233, 5.963, -15.776], [2.267, 1.95, -15.707], [0.222, 3.969, -15.563], [0.313, 6.143, -14.743], [6.041, 3.782, -14.681], [6.184, 0.081, -14.617], [2.395, 3.956, -14.558], [4.158, 6.137, -14.56], [0.15, 1.888, -14.507], [2.421, 7.799, -13.799], [4.565, 1.867, -13.849], [6.326, 5.713, -13.561], [1.737, 2.382, -13.007], [7.794, 7.713, -13.007], [1.13, 5.118, -12.971], [4.152, 4.5, -12.896], [6.886, 3.582, -12.699], [5.057, 7.346, -12.621], [2.841, 6.425, -11.576], [6.985, 5.864, -11.212], [4.077, 2.172, -11.3], [-0.005, 1.663, -11.128], [2.018, 2.001, -9.727], [5.985, 1.983, -9.677], [1.987, 4.102, -8.583], [5.976, 7.933, -8.476], [5.997, 4.025, -8.467], [2.024, 7.974, -8.46], [3.948, 3.998, -7.127], [0.027, 3.99, -7.116], [7.992, 0.012, -7.1], [3.996, 0.005, -7.06], [3.999, 5.988, -5.647], [4.001, 2.014, -5.643], [0.004, 6.003, -5.658], [0.006, 2.003, -5.648], [6.004, 2.001, -4.245], [6.004, 6.004, -4.245], [2.001, 2.001, -4.245], [2.001, 6.004, -4.245], [6.004, 4.002, -2.83], [6.004, 8.005, -2.83], [2.001, 4.002, -2.83], [2.001, 8.005, -2.83], [0.0, 0.0, -1.415], [0.0, 4.002, -1.415], [4.002, 0.0, -1.415], [4.002, 4.002, -1.415], [0.0, 2.001, 0.0], [0.0, 6.004, 0.0], [4.002, 2.001, 0.0], [4.002, 6.004, 0.0], [2.001, 6.004, 1.415], [2.001, 2.001, 1.415], [6.004, 6.004, 1.415], [6.004, 2.001, 1.415], [2.001, 8.005, 2.83], [2.001, 4.002, 2.83], [6.004, 8.005, 2.83], [6.004, 4.002, 2.83], [4.002, 4.002, 4.245], [4.002, 0.0, 4.245], [8.005, 4.002, 4.245], [8.005, 0.0, 4.245], [3.993, 6.018, 5.723], [4.023, 1.992, 5.663], [0.046, 5.996, 5.577], [0.028, 2.002, 5.648], [2.021, 2.025, 7.049], [6.075, 5.997, 6.984], [6.04, 1.961, 7.072], [2.767, 6.075, 7.85], [0.238, 5.976, 8.303], [6.089, 3.986, 8.447], [6.167, -0.008, 8.522], [2.094, 3.912, 8.629], [1.884, 0.186, 8.683], [4.272, 1.993, 9.635], [4.042, 7.024, 9.709], [7.675, 3.843, 10.597], [4.904, 4.496, 10.713], [2.369, 3.492, 11.146], [6.095, 0.424, 11.189], [2.347, 0.764, 11.259], [0.112, 6.512, 11.371], [4.798, 6.572, 11.857], [4.341, 2.248, 11.946], [2.601, 6.074, 11.965], [0.551, 2.302, 12.164], [6.379, 4.32, 12.449], [0.563, 4.464, 13.188], [6.41, 2.251, 13.192], [4.274, 0.27, 13.297], [0.478, 0.303, 13.289], [4.292, 4.38, 13.308], [6.406, 6.412, 13.345], [2.453, 2.323, 13.499], [2.432, 6.407, 14.151], [6.419, 0.358, 15.272], [4.439, 6.353, 15.261], [6.444, 4.341, 15.17], [4.47, 2.346, 15.264], [2.411, 0.348, 15.325], [0.42, 6.35, 15.278], [2.401, 4.37, 15.286], [0.384, 2.364, 15.219], [4.44, 0.352, 17.176], [2.434, 6.34, 17.167], [4.45, 4.357, 17.14], [2.427, 2.374, 17.18], [0.404, 0.362, 17.166], [6.415, 6.333, 17.176], [0.392, 4.351, 17.164], [6.429, 2.38, 17.141], [2.436, 0.33, 19.023], [0.415, 6.352, 19.039], [2.454, 4.366, 19.056], [0.39, 2.369, 19.036], [6.418, 0.365, 19.048], [4.427, 6.328, 19.091], [6.383, 4.339, 19.1], [4.467, 2.39, 19.061]]}, "structure_relaxed_in_r2scan": {"lattice_angstrom": [[8.005, 0.0, 0.0], [0.0, 8.005, 0.0], [-3.894, 0.374, 36.79]], "species": ["Pd", "Pd", "Pd", "Pd", "Pd", "Pd", "Pd", "Pd", "Be", "Be", "Be", "Be", "Be", "Be", "Pd", "Pd", "Be", "Pd", "Pd", "Pd", "Pd", "Pd", "Pd", "Te", "Te", "Te", "Te", "Be", "Be", "Te", "Te", "Te", "Te", "Be", "Be", "Be", "Be", "Te", "Te", "Te", "Te", "Be", "Be", "Be", "Be", "Te", "Te", "Te", "Te", "Be", "Be", "Be", "Be", "Te", "Te", "Te", "Te", "Be", "Be", "Be", "Be", "Te", "Te", "Te", "Te", "Be", "Be", "Be", "Be", "Te", "Te", "Te", "Te", "Be", "Be", "Be", "Be", "Pd", "Te", "Te", "Te", "Te", "Pd", "Pd", "Pd", "Pd", "Pd", "Pd", "Pd", "Te", "Be", "Be", "Pd", "Be", "Be", "Pd", "Pd", "Pd", "Pd", "Pd", "Pd", "Pd", "Be", "Pd", "Pd", "Pd", "Pd", "Pd", "Pd", "Pd", "Pd", "Pd", "Pd", "Pd", "Pd", "Pd", "Pd", "Pd", "Pd", "Pd", "Pd", "Pd", "Pd", "Pd", "Pd", "Pd", "Pd"], "cartesian_positions_angstrom": [[6.356, 1.947, -15.823], [4.332, 0.016, -15.809], [2.298, 5.945, -15.802], [4.333, 3.967, -15.741], [0.265, -0.005, -15.742], [6.301, 5.943, -15.659], [2.311, 1.945, -15.714], [0.234, 3.947, -15.608], [0.391, 6.092, -14.623], [6.189, 3.659, -14.394], [6.177, 0.079, -14.494], [2.28, 3.984, -14.614], [4.236, 6.134, -14.64], [0.306, 1.874, -14.495], [2.363, 7.833, -13.875], [4.551, 1.959, -13.821], [6.284, 5.705, -13.428], [1.918, 2.411, -12.96], [7.766, 7.613, -12.884], [0.469, 4.77, -12.833], [3.841, 4.622, -13.024], [6.111, 3.586, -12.067], [4.852, 7.302, -12.608], [2.34, 6.311, -11.77], [6.681, 6.052, -10.958], [4.122, 1.739, -11.24], [0.021, 1.846, -11.26], [2.02, 2.047, -9.762], [6.044, 2.049, -9.707], [2.013, 4.104, -8.583], [6.026, 8.042, -8.415], [6.006, 4.025, -8.407], [2.004, 7.983, -8.537], [3.938, 4.006, -7.099], [0.071, 4.001, -7.103], [8.06, 0.028, -7.076], [3.961, 0.026, -7.092], [3.996, 6.015, -5.668], [3.995, 2.013, -5.655], [0.015, 6.01, -5.665], [0.014, 2.018, -5.647], [6.004, 2.001, -4.245], [6.004, 6.004, -4.245], [2.001, 2.001, -4.245], [2.001, 6.004, -4.245], [6.004, 4.002, -2.83], [6.004, 8.005, -2.83], [2.001, 4.002, -2.83], [2.001, 8.005, -2.83], [0.0, 0.0, -1.415], [0.0, 4.002, -1.415], [4.002, 0.0, -1.415], [4.002, 4.002, -1.415], [0.0, 2.001, 0.0], [0.0, 6.004, 0.0], [4.002, 2.001, 0.0], [4.002, 6.004, 0.0], [2.001, 6.004, 1.415], [2.001, 2.001, 1.415], [6.004, 6.004, 1.415], [6.004, 2.001, 1.415], [2.001, 8.005, 2.83], [2.001, 4.002, 2.83], [6.004, 8.005, 2.83], [6.004, 4.002, 2.83], [4.002, 4.002, 4.245], [4.002, 0.0, 4.245], [8.005, 4.002, 4.245], [8.005, 0.0, 4.245], [4.011, 6.011, 5.673], [4.008, 2.0, 5.688], [0.036, 6.002, 5.623], [0.023, 2.002, 5.658], [1.994, 2.016, 7.106], [5.983, 6.045, 7.093], [6.043, 1.982, 7.066], [2.146, 6.035, 7.225], [0.072, 5.974, 8.397], [6.012, 3.996, 8.468], [6.153, 0.046, 8.561], [2.022, 3.962, 8.61], [1.953, 0.083, 8.616], [4.241, 1.889, 9.743], [4.081, 7.001, 9.798], [7.666, 3.856, 10.576], [4.886, 4.414, 10.757], [2.344, 3.464, 11.119], [6.116, 0.38, 11.26], [2.227, 0.694, 11.255], [0.166, 6.529, 11.443], [4.819, 6.527, 11.865], [4.316, 2.279, 12.03], [2.632, 6.025, 12.054], [0.503, 2.298, 12.148], [6.373, 4.306, 12.477], [0.547, 4.429, 13.2], [6.37, 2.241, 13.23], [4.228, 0.244, 13.298], [0.425, 0.341, 13.345], [4.296, 4.363, 13.349], [6.396, 6.407, 13.377], [2.424, 2.304, 13.474], [2.429, 6.38, 14.247], [6.392, 0.354, 15.3], [4.435, 6.338, 15.292], [6.44, 4.322, 15.176], [4.446, 2.329, 15.28], [2.39, 0.353, 15.332], [0.411, 6.329, 15.301], [2.387, 4.329, 15.3], [0.368, 2.363, 15.255], [4.416, 0.329, 17.189], [2.415, 6.313, 17.176], [4.445, 4.347, 17.161], [2.418, 2.364, 17.21], [0.393, 0.339, 17.188], [6.416, 6.307, 17.218], [0.376, 4.351, 17.199], [6.407, 2.381, 17.18], [2.423, 0.308, 19.066], [0.436, 6.344, 19.109], [2.433, 4.362, 19.097], [0.4, 2.367, 19.048], [6.398, 0.35, 19.06], [4.381, 6.322, 19.12], [6.385, 4.333, 19.148], [4.431, 2.366, 19.088]]}}, {"contact_face": "(110)", "contact_strains_percent": [2.4, -3.5], "area_angstrom2": 64.1, "formula": "Be38Pd55Te33", "electron_barrier_eV": 1.88, "hole_barrier_eV": 0.53, "interface_energy_J_per_m2": -0.41, "rough_electron_barriers_at_the_semiconductors_upper_and_lower_faces_from_the_field_in_its_middle_eV": [1.2, 2.57], "depth_of_the_deepest_atom_whose_bonding_differs_from_the_bulks_angstrom": 5.7, "k_mesh": [6, 2, 1], "largest_force_eV_per_angstrom": 0.082, "relaxation_settled": true, "thickest_mixed_layer_angstrom": 6.2, "contact_atoms": 55, "contact_atoms_over_3.6_angstrom_from_the_semiconductors": 10, "structure_from_the_learned_potential": {"lattice_angstrom": [[4.002, 4.002, 0.0], [-8.005, 8.005, 0.0], [-2.625, 1.549, 36.439]], "species": ["Pd", "Pd", "Pd", "Pd", "Pd", "Pd", "Pd", "Pd", "Pd", "Pd", "Pd", "Pd", "Be", "Be", "Be", "Be", "Be", "Pd", "Be", "Be", "Pd", "Pd", "Pd", "Pd", "Pd", "Te", "Te", "Te", "Pd", "Te", "Be", "Be", "Te", "Te", "Te", "Te", "Be", "Be", "Be", "Be", "Te", "Te", "Te", "Te", "Be", "Be", "Be", "Be", "Te", "Te", "Te", "Te", "Be", "Be", "Be", "Be", "Te", "Te", "Te", "Te", "Be", "Be", "Be", "Be", "Te", "Te", "Te", "Te", "Be", "Be", "Be", "Be", "Te", "Te", "Te", "Te", "Be", "Be", "Be", "Be", "Pd", "Te", "Te", "Pd", "Te", "Te", "Pd", "Pd", "Pd", "Pd", "Te", "Pd", "Pd", "Pd", "Pd", "Pd", "Be", "Pd", "Pd", "Be", "Be", "Be", "Pd", "Pd", "Pd", "Pd", "Pd", "Be", "Pd", "Pd", "Pd", "Pd", "Pd", "Pd", "Pd", "Pd", "Pd", "Pd", "Pd", "Pd", "Pd", "Pd", "Pd", "Pd", "Pd", "Pd"], "cartesian_positions_angstrom": [[0.945, 4.863, -17.014], [-1.05, 2.869, -17.001], [-4.45, 10.248, -16.979], [-6.419, 8.251, -16.951], [-3.762, 5.627, -16.766], [-1.762, 7.612, -16.722], [0.685, 7.172, -15.433], [3.249, 4.556, -15.382], [-1.349, 5.18, -15.354], [1.213, 2.562, -15.35], [-2.177, 9.998, -15.273], [-4.1, 7.931, -15.164], [0.939, 4.965, -14.836], [-4.455, 10.252, -14.819], [-6.376, 8.262, -14.804], [-1.13, 2.953, -14.798], [-4.119, 5.303, -14.596], [-1.604, 7.492, -13.832], [2.117, 3.51, -13.471], [-3.045, 9.121, -13.296], [2.176, 5.767, -13.013], [-0.08, 4.027, -13.033], [-3.637, 11.569, -13.012], [-2.84, 4.493, -13.009], [-5.416, 9.311, -12.984], [-0.141, 6.445, -11.875], [0.422, 1.907, -11.511], [-3.992, 6.184, -11.384], [-2.049, 8.204, -11.129], [-3.836, 10.079, -10.902], [-2.41, 6.011, -9.547], [-6.013, 9.979, -9.511], [-1.967, 3.899, -8.625], [1.993, 4.121, -8.547], [-6.011, 7.876, -8.458], [-1.969, 8.02, -8.383], [0.0, 4.012, -7.143], [-3.86, 3.988, -7.104], [3.957, 4.011, -7.093], [-4.044, 8.011, -7.042], [-0.005, 2.016, -5.66], [0.006, 5.999, -5.66], [-3.988, 5.989, -5.645], [-4.013, 10.017, -5.636], [-6.004, 6.004, -4.245], [2.001, 2.001, -4.245], [2.001, 6.004, -4.245], [-2.001, 6.004, -4.245], [-6.004, 8.005, -2.83], [2.001, 4.002, -2.83], [-2.001, 4.002, -2.83], [-2.001, 8.005, -2.83], [0.0, 8.005, -1.415], [-4.002, 8.005, -1.415], [0.0, 0.0, -1.415], [0.0, 4.002, -1.415], [-4.002, 6.004, 0.0], [-4.002, 10.006, 0.0], [0.0, 2.001, 0.0], [0.0, 6.004, 0.0], [2.001, 6.004, 1.415], [-2.001, 6.004, 1.415], [-2.001, 10.006, 1.415], [2.001, 2.001, 1.415], [-2.001, 4.002, 2.83], [-2.001, 8.005, 2.83], [-6.004, 8.005, 2.83], [2.001, 4.002, 2.83], [0.0, 0.0, 4.245], [0.0, 4.002, 4.245], [-4.002, 4.002, 4.245], [-4.002, 8.005, 4.245], [-0.036, 2.008, 5.722], [-0.029, 6.012, 5.666], [-3.949, 6.009, 5.663], [-3.975, 9.993, 5.61], [-6.005, 9.918, 7.072], [1.931, 5.793, 7.066], [-5.882, 6.037, 7.151], [-1.95, 6.112, 7.216], [-3.99, 10.073, 8.395], [1.988, 3.918, 8.566], [-5.983, 8.005, 8.634], [0.35, 6.304, 8.75], [-1.944, 4.319, 8.958], [-1.784, 8.142, 8.762], [-3.825, 6.29, 8.771], [-1.3, 1.681, 10.399], [0.216, 4.003, 10.54], [-4.8, 5.172, 11.203], [-4.164, 10.059, 11.218], [-5.957, 7.613, 11.31], [-2.162, 5.122, 11.474], [-3.106, 7.673, 11.328], [0.151, 6.637, 11.707], [1.397, 2.125, 12.071], [1.525, 4.921, 12.161], [3.572, 4.224, 12.666], [-1.297, 2.899, 12.796], [-4.25, 6.647, 12.986], [-0.556, 5.1, 13.218], [-1.988, 8.897, 13.077], [-4.313, 9.026, 13.657], [-1.948, 6.689, 13.757], [-3.757, 4.534, 13.756], [-6.315, 7.055, 13.903], [1.072, 3.804, 14.006], [-1.156, 1.495, 14.526], [3.362, 3.354, 15.35], [-2.083, 8.827, 15.403], [0.633, 6.19, 15.134], [1.277, 1.406, 15.215], [-4.086, 6.81, 15.384], [-1.376, 4.144, 15.236], [-4.404, 9.107, 16.792], [-1.723, 6.474, 16.659], [0.994, 3.769, 16.693], [-6.383, 7.14, 16.786], [-3.715, 4.458, 16.667], [-1.01, 1.769, 16.711], [-4.066, 6.817, 18.197], [-1.372, 4.115, 18.041], [1.32, 1.445, 18.172], [-2.071, 8.815, 18.184], [0.634, 6.115, 18.031], [3.311, 3.43, 18.189]]}, "structure_relaxed_in_r2scan": {"lattice_angstrom": [[4.002, 4.002, 0.0], [-8.005, 8.005, 0.0], [-2.647, 1.494, 36.372]], "species": ["Pd", "Pd", "Pd", "Pd", "Pd", "Pd", "Pd", "Pd", "Pd", "Pd", "Pd", "Pd", "Be", "Be", "Be", "Be", "Be", "Pd", "Be", "Be", "Pd", "Pd", "Pd", "Pd", "Pd", "Te", "Te", "Te", "Pd", "Te", "Be", "Be", "Te", "Te", "Te", "Te", "Be", "Be", "Be", "Be", "Te", "Te", "Te", "Te", "Be", "Be", "Be", "Be", "Te", "Te", "Te", "Te", "Be", "Be", "Be", "Be", "Te", "Te", "Te", "Te", "Be", "Be", "Be", "Be", "Te", "Te", "Te", "Te", "Be", "Be", "Be", "Be", "Te", "Te", "Te", "Te", "Be", "Be", "Be", "Be", "Pd", "Te", "Te", "Pd", "Te", "Te", "Pd", "Pd", "Pd", "Pd", "Te", "Pd", "Pd", "Pd", "Pd", "Pd", "Be", "Pd", "Pd", "Be", "Be", "Be", "Pd", "Pd", "Pd", "Pd", "Pd", "Be", "Pd", "Pd", "Pd", "Pd", "Pd", "Pd", "Pd", "Pd", "Pd", "Pd", "Pd", "Pd", "Pd", "Pd", "Pd", "Pd", "Pd", "Pd"], "cartesian_positions_angstrom": [[0.97, 4.888, -16.986], [-1.031, 2.894, -16.972], [-4.411, 10.237, -16.935], [-6.387, 8.243, -16.894], [-3.736, 5.628, -16.782], [-1.744, 7.611, -16.715], [0.7, 7.177, -15.399], [3.282, 4.578, -15.366], [-1.318, 5.197, -15.318], [1.244, 2.562, -15.322], [-2.148, 9.975, -15.23], [-4.087, 7.939, -15.152], [0.961, 4.954, -14.836], [-4.424, 10.263, -14.772], [-6.348, 8.256, -14.748], [-1.093, 2.964, -14.801], [-4.025, 5.392, -14.613], [-1.6, 7.522, -13.828], [2.188, 3.566, -13.512], [-3.124, 9.109, -13.284], [2.175, 5.796, -13.022], [-0.026, 3.962, -13.026], [-3.607, 11.571, -12.952], [-2.789, 4.5, -13.017], [-5.478, 9.401, -12.917], [-0.16, 6.441, -11.94], [0.312, 1.885, -11.391], [-4.005, 6.21, -11.473], [-2.062, 8.151, -11.04], [-3.803, 10.06, -10.83], [-2.429, 6.02, -9.574], [-5.956, 9.962, -9.552], [-1.994, 3.914, -8.626], [1.982, 4.106, -8.548], [-6.027, 7.894, -8.43], [-1.974, 8.005, -8.341], [-0.018, 4.01, -7.145], [-3.865, 3.981, -7.078], [3.933, 4.006, -7.082], [-4.053, 8.01, -7.026], [-0.012, 2.019, -5.666], [0.008, 5.988, -5.66], [-3.993, 5.987, -5.642], [-4.015, 10.017, -5.634], [-6.004, 6.004, -4.245], [2.001, 2.001, -4.245], [2.001, 6.004, -4.245], [-2.001, 6.004, -4.245], [-6.004, 8.005, -2.83], [2.001, 4.002, -2.83], [-2.001, 4.002, -2.83], [-2.001, 8.005, -2.83], [0.0, 8.005, -1.415], [-4.002, 8.005, -1.415], [0.0, 0.0, -1.415], [0.0, 4.002, -1.415], [-4.002, 6.004, 0.0], [-4.002, 10.006, 0.0], [0.0, 2.001, 0.0], [0.0, 6.004, 0.0], [2.001, 6.004, 1.415], [-2.001, 6.004, 1.415], [-2.001, 10.006, 1.415], [2.001, 2.001, 1.415], [-2.001, 4.002, 2.83], [-2.001, 8.005, 2.83], [-6.004, 8.005, 2.83], [2.001, 4.002, 2.83], [0.0, 0.0, 4.245], [0.0, 4.002, 4.245], [-4.002, 4.002, 4.245], [-4.002, 8.005, 4.245], [-0.042, 2.006, 5.71], [-0.03, 6.008, 5.658], [-3.994, 6.039, 5.691], [-3.988, 9.987, 5.618], [-6.037, 9.909, 7.067], [1.943, 5.808, 7.068], [-5.922, 6.06, 7.218], [-1.987, 6.164, 7.139], [-4.01, 9.821, 8.358], [2.036, 3.887, 8.551], [-6.234, 8.073, 8.737], [0.68, 6.365, 8.9], [-1.992, 4.55, 8.965], [-1.636, 8.1, 8.725], [-3.948, 6.638, 8.736], [-1.122, 1.581, 10.387], [0.155, 4.057, 10.439], [-4.785, 5.198, 11.134], [-4.146, 10.116, 11.269], [-5.899, 7.641, 11.393], [-2.175, 5.15, 11.485], [-3.083, 7.72, 11.268], [0.166, 6.641, 11.716], [1.372, 2.203, 11.929], [1.562, 4.923, 12.094], [3.644, 4.281, 12.737], [-1.289, 2.899, 12.737], [-4.198, 6.609, 12.961], [-0.516, 5.068, 13.158], [-1.941, 8.866, 13.055], [-4.304, 8.954, 13.609], [-1.915, 6.673, 13.728], [-3.73, 4.506, 13.732], [-6.302, 6.96, 13.917], [1.1, 3.785, 13.959], [-1.202, 1.51, 14.519], [3.358, 3.303, 15.327], [-2.057, 8.758, 15.381], [0.629, 6.15, 15.114], [1.236, 1.366, 15.124], [-4.057, 6.742, 15.342], [-1.361, 4.111, 15.186], [-4.413, 9.052, 16.715], [-1.712, 6.414, 16.633], [0.991, 3.722, 16.651], [-6.382, 7.094, 16.74], [-3.686, 4.394, 16.63], [-1.01, 1.721, 16.679], [-4.061, 6.776, 18.159], [-1.362, 4.062, 18.029], [1.32, 1.395, 18.126], [-2.068, 8.772, 18.149], [0.646, 6.054, 18.026], [3.308, 3.378, 18.152]]}}, {"contact_face": "(110)", "contact_strains_percent": [2.4, -3.5], "area_angstrom2": 64.1, "formula": "Be37Pd55Te32", "electron_barrier_eV": 1.83, "hole_barrier_eV": 0.58, "interface_energy_J_per_m2": -0.46, "rough_electron_barriers_at_the_semiconductors_upper_and_lower_faces_from_the_field_in_its_middle_eV": [1.43, 2.24], "k_mesh": [4, 4, 1], "largest_force_eV_per_angstrom": 0.051, "relaxation_settled": true, "thickest_mixed_layer_angstrom": 5.6, "contact_atoms": 55, "contact_atoms_over_3.6_angstrom_from_the_semiconductors": 9, "structure_from_the_learned_potential": {"lattice_angstrom": [[8.005, 0.0, 0.0], [0.0, 8.005, 0.0], [0.385, 0.094, 35.721]], "species": ["Pd", "Pd", "Pd", "Pd", "Pd", "Pd", "Be", "Be", "Pd", "Pd", "Be", "Pd", "Be", "Pd", "Be", "Be", "Pd", "Pd", "Pd", "Be", "Pd", "Pd", "Pd", "Te", "Te", "Te", "Pd", "Pd", "Te", "Pd", "Be", "Te", "Te", "Te", "Te", "Be", "Be", "Be", "Be", "Te", "Te", "Te", "Te", "Be", "Be", "Be", "Be", "Te", "Te", "Te", "Te", "Be", "Be", "Be", "Be", "Te", "Te", "Te", "Te", "Be", "Be", "Be", "Be", "Te", "Te", "Te", "Te", "Be", "Be", "Be", "Be", "Te", "Te", "Te", "Te", "Be", "Be", "Be", "Be", "Te", "Te", "Te", "Te", "Pd", "Pd", "Pd", "Be", "Be", "Pd", "Pd", "Pd", "Pd", "Be", "Be", "Pd", "Pd", "Pd", "Pd", "Pd", "Be", "Pd", "Pd", "Pd", "Pd", "Pd", "Pd", "Pd", "Pd", "Pd", "Pd", "Pd", "Pd", "Pd", "Pd", "Pd", "Pd", "Pd", "Pd", "Pd", "Pd", "Pd", "Pd", "Pd", "Pd"], "cartesian_positions_angstrom": [[6.114, 3.834, -16.467], [1.863, 4.007, -16.309], [5.894, 6.588, -16.309], [2.106, 1.371, -16.216], [1.974, 6.699, -16.134], [5.859, 1.257, -16.087], [4.01, 0.094, -15.666], [0.058, 2.687, -15.524], [7.894, 5.357, -14.825], [3.972, 3.352, -14.784], [5.64, 4.912, -14.729], [0.002, 0.3, -14.686], [2.201, 0.187, -14.318], [3.882, 6.267, -14.279], [5.97, 7.424, -14.28], [2.096, 4.745, -14.214], [6.615, 2.754, -13.727], [1.507, 2.522, -13.64], [4.227, 0.887, -13.463], [0.102, 4.356, -12.866], [1.532, 6.549, -12.86], [5.917, 5.356, -12.595], [6.584, 7.982, -12.19], [4.2, 3.231, -12.095], [3.909, 6.891, -11.617], [7.965, 2.062, -11.464], [1.81, 4.18, -11.302], [2.476, 1.105, -11.179], [7.843, 5.994, -10.891], [5.188, 1.825, -10.07], [3.055, 2.011, -9.157], [5.96, 3.965, -8.583], [2.026, 7.935, -8.549], [2.084, 4.076, -8.499], [5.938, 7.889, -8.438], [7.982, 3.911, -7.173], [7.978, 0.071, -7.133], [4.078, 4.046, -7.069], [3.994, 7.995, -7.044], [4.0, 6.007, -5.617], [4.003, 2.019, -5.638], [-0.003, 5.989, -5.726], [0.007, 2.001, -5.652], [6.004, 2.001, -4.245], [6.004, 6.004, -4.245], [2.001, 2.001, -4.245], [2.001, 6.004, -4.245], [6.004, 4.002, -2.83], [6.004, 8.005, -2.83], [2.001, 4.002, -2.83], [2.001, 8.005, -2.83], [0.0, 0.0, -1.415], [0.0, 4.002, -1.415], [4.002, 0.0, -1.415], [4.002, 4.002, -1.415], [0.0, 2.001, 0.0], [0.0, 6.004, 0.0], [4.002, 2.001, 0.0], [4.002, 6.004, 0.0], [2.001, 6.004, 1.415], [2.001, 2.001, 1.415], [6.004, 6.004, 1.415], [6.004, 2.001, 1.415], [2.001, 8.005, 2.83], [2.001, 4.002, 2.83], [6.004, 8.005, 2.83], [6.004, 4.002, 2.83], [4.002, 4.002, 4.245], [4.002, 0.0, 4.245], [8.005, 4.002, 4.245], [8.005, 0.0, 4.245], [4.0, 6.015, 5.667], [4.01, 1.981, 5.671], [0.001, 6.008, 5.66], [-0.002, 1.996, 5.668], [2.005, 2.013, 7.067], [6.004, 6.045, 7.063], [2.001, 5.991, 7.078], [6.01, 1.976, 7.102], [5.959, 4.024, 8.393], [1.924, -0.004, 8.478], [1.994, 3.977, 8.509], [6.043, 7.983, 8.634], [3.873, 1.01, 9.997], [7.885, 4.348, 10.052], [4.022, 4.402, 10.09], [0.126, 0.078, 10.151], [4.204, 6.788, 10.628], [1.991, 6.444, 10.852], [6.455, 6.604, 11.018], [6.73, 1.941, 11.084], [1.841, 2.738, 11.254], [6.158, 4.238, 11.612], [2.447, 0.518, 11.724], [4.406, 2.75, 12.341], [0.335, 0.158, 12.364], [4.528, 0.105, 12.479], [4.338, 5.444, 12.517], [0.318, 5.146, 12.53], [0.154, 2.714, 12.802], [2.313, 6.77, 13.754], [2.354, 1.453, 13.77], [2.396, 4.076, 13.792], [6.423, 1.418, 13.853], [6.32, 4.044, 13.866], [6.434, 6.717, 13.865], [0.393, 5.408, 15.246], [4.335, 5.435, 15.278], [0.379, 0.085, 15.264], [4.364, 0.068, 15.191], [0.387, 2.758, 15.16], [4.359, 2.73, 15.216], [6.383, 6.736, 16.621], [2.337, 6.744, 16.65], [6.379, 1.402, 16.656], [2.374, 1.394, 16.606], [6.35, 4.076, 16.592], [2.39, 4.07, 16.606], [4.351, 0.038, 17.906], [0.354, 0.068, 18.14], [4.37, 2.727, 18.043], [0.42, 2.679, 17.936], [4.324, 5.377, 18.117], [0.375, 5.413, 17.995]]}, "structure_relaxed_in_r2scan": {"lattice_angstrom": [[8.005, 0.0, 0.0], [0.0, 8.005, 0.0], [0.384, 0.071, 35.696]], "species": ["Pd", "Pd", "Pd", "Pd", "Pd", "Pd", "Be", "Be", "Pd", "Pd", "Be", "Pd", "Be", "Pd", "Be", "Be", "Pd", "Pd", "Pd", "Be", "Pd", "Pd", "Pd", "Te", "Te", "Te", "Pd", "Pd", "Te", "Pd", "Be", "Te", "Te", "Te", "Te", "Be", "Be", "Be", "Be", "Te", "Te", "Te", "Te", "Be", "Be", "Be", "Be", "Te", "Te", "Te", "Te", "Be", "Be", "Be", "Be", "Te", "Te", "Te", "Te", "Be", "Be", "Be", "Be", "Te", "Te", "Te", "Te", "Be", "Be", "Be", "Be", "Te", "Te", "Te", "Te", "Be", "Be", "Be", "Be", "Te", "Te", "Te", "Te", "Pd", "Pd", "Pd", "Be", "Be", "Pd", "Pd", "Pd", "Pd", "Be", "Be", "Pd", "Pd", "Pd", "Pd", "Pd", "Be", "Pd", "Pd", "Pd", "Pd", "Pd", "Pd", "Pd", "Pd", "Pd", "Pd", "Pd", "Pd", "Pd", "Pd", "Pd", "Pd", "Pd", "Pd", "Pd", "Pd", "Pd", "Pd", "Pd", "Pd"], "cartesian_positions_angstrom": [[6.116, 3.849, -16.449], [1.853, 4.021, -16.258], [5.9, 6.614, -16.301], [2.131, 1.372, -16.204], [1.975, 6.708, -16.114], [5.835, 1.269, -16.059], [4.008, 0.053, -15.648], [0.047, 2.648, -15.519], [7.89, 5.35, -14.83], [3.964, 3.367, -14.75], [5.641, 4.931, -14.722], [-0.005, 0.278, -14.727], [2.201, 0.186, -14.311], [3.862, 6.245, -14.239], [5.964, 7.402, -14.257], [2.062, 4.741, -14.128], [6.609, 2.768, -13.739], [1.483, 2.503, -13.643], [4.235, 0.904, -13.462], [0.086, 4.369, -12.833], [1.459, 6.589, -12.84], [5.962, 5.399, -12.6], [6.669, 7.98, -12.193], [4.202, 3.28, -12.076], [3.972, 6.982, -11.579], [7.975, 2.092, -11.451], [1.836, 4.244, -11.305], [2.464, 1.092, -11.152], [7.829, 5.946, -10.797], [5.193, 1.774, -10.095], [3.072, 2.014, -9.156], [5.948, 3.884, -8.603], [2.017, 7.943, -8.54], [2.088, 4.06, -8.498], [5.927, 7.886, -8.422], [7.986, 3.889, -7.178], [7.98, 0.075, -7.132], [4.069, 4.039, -7.064], [3.99, 8.002, -7.037], [4.002, 6.008, -5.627], [4.002, 2.017, -5.635], [-0.013, 5.982, -5.744], [0.006, 1.996, -5.652], [6.004, 2.001, -4.245], [6.004, 6.004, -4.245], [2.001, 2.001, -4.245], [2.001, 6.004, -4.245], [6.004, 4.002, -2.83], [6.004, 8.005, -2.83], [2.001, 4.002, -2.83], [2.001, 8.005, -2.83], [0.0, 0.0, -1.415], [0.0, 4.002, -1.415], [4.002, 0.0, -1.415], [4.002, 4.002, -1.415], [0.0, 2.001, 0.0], [0.0, 6.004, 0.0], [4.002, 2.001, 0.0], [4.002, 6.004, 0.0], [2.001, 6.004, 1.415], [2.001, 2.001, 1.415], [6.004, 6.004, 1.415], [6.004, 2.001, 1.415], [2.001, 8.005, 2.83], [2.001, 4.002, 2.83], [6.004, 8.005, 2.83], [6.004, 4.002, 2.83], [4.002, 4.002, 4.245], [4.002, 0.0, 4.245], [8.005, 4.002, 4.245], [8.005, 0.0, 4.245], [3.998, 6.009, 5.669], [4.012, 1.99, 5.681], [-0.003, 6.005, 5.668], [-0.003, 2.002, 5.683], [2.011, 1.983, 7.078], [5.997, 6.058, 7.075], [2.001, 5.978, 7.079], [6.006, 1.986, 7.111], [5.957, 4.034, 8.423], [1.93, -0.033, 8.482], [1.99, 3.953, 8.523], [6.052, 8.006, 8.616], [3.88, 0.998, 9.976], [7.916, 4.406, 10.019], [3.995, 4.41, 10.075], [0.126, 0.041, 10.13], [4.2, 6.803, 10.641], [1.996, 6.427, 10.861], [6.451, 6.617, 11.028], [6.747, 1.985, 11.1], [1.804, 2.731, 11.25], [6.16, 4.236, 11.628], [2.46, 0.516, 11.714], [4.39, 2.748, 12.289], [0.341, 0.172, 12.34], [4.546, 0.111, 12.464], [4.348, 5.439, 12.507], [0.312, 5.138, 12.52], [0.165, 2.74, 12.857], [2.306, 6.769, 13.723], [2.349, 1.445, 13.76], [2.401, 4.064, 13.755], [6.439, 1.412, 13.84], [6.307, 4.032, 13.862], [6.452, 6.71, 13.844], [0.406, 5.4, 15.234], [4.326, 5.429, 15.272], [0.382, 0.078, 15.26], [4.364, 0.057, 15.167], [0.397, 2.759, 15.166], [4.355, 2.722, 15.213], [6.381, 6.742, 16.603], [2.337, 6.739, 16.642], [6.383, 1.417, 16.657], [2.38, 1.39, 16.596], [6.354, 4.088, 16.592], [2.39, 4.066, 16.614], [4.352, 0.05, 17.89], [0.352, 0.063, 18.13], [4.372, 2.749, 18.052], [0.431, 2.668, 17.945], [4.316, 5.382, 18.122], [0.38, 5.415, 17.99]]}}], "notes_on_the_results": {"notes": ["at hole barriers under 0.00 eV the Fermi level is inside r²SCAN's own valence band, whose holes may hold the barrier up", "in all of its cells the two crystals have mixed, so the interface isn't abrupt: the barrier there is that of the mixed layer found, and not of the contact's own crystal and face, and the interface energy includes the heat of that reaction, as far as this thin cell and short search let it go", "the search could add or remove atoms at the chemical potentials given, as if from a reservoir, and the interface energy includes what that gained; had the two crystals been their only source, with pure elements left over, the same cells would give −0.20 J/m², or less if those elements reacted in turn"]}, "run_times": ["structure search with the learned potential PET-MAD, 7 runs (124 to 180 atoms): 558 to 1,029 s each on 16 vCPUs (AMD EPYC, Intel Xeon).", "r²SCAN relaxation in our DFT code, 4 runs (124 to 169 atoms): 102 to 315 s each on 16 vCPUs (AMD EPYC, Intel Xeon).", "r²SCAN single point in our DFT code (169 atoms): 414 s on 60 vCPUs (AMD EPYC).", "r²SCAN single point in our DFT code, 3 runs (124 to 127 atoms): 169 to 177 s each on 16 vCPUs (AMD EPYC)."]}